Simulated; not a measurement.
{"material": "amorphous La₀.₇Lu₀.₃O₁.₀₉N₀.₂₇ on GaN", "family": "amorphous insulators on GaN and silicon carbide", "design": {"channel": "GaN", "host": "La", "guest": "Lu", "share": 0.3, "nitrogen": 0.2}, "what": "one periodic stack of amorphous La₀.₇Lu₀.₃O₁.₀₉N₀.₂₇ and GaN(0001), with two interfaces", "formula": "Ga120La30Lu13H18N133O54", "method": "Quenched from the melt with the learned potential PET-MAD, and partly relaxed in r²SCAN with the channel's inner planes held. The barriers use this stack's line-up, HSE06 edges for the channel, and dielectric-dependent PBE0 edges for the vibrating glass. The channel is two mirrored halves, whose backs are capped with hydrogen and face each other across a gap.", "check_against_measurements": {"summary": "Barriers for holes were compared with 18 photoemission values from three groups, mostly of simple oxides on GaN. A change of insulator within one group's values was 0.63 eV off, against 1.03 eV for predicting no change, but among the metal oxides alone it was hardly better than predicting no change. Barriers for electrons failed the same check (1.6 eV off, no better than no change), and oxynitrides, the interface's own dipole and the other properties are unchecked.", "properties": {"barrier for holes": {"bar": "missed, with an error in a change of 0.63 eV, where 0.5 was allowed and predicting no change gives 1.03", "least_change_taken_as_resolved": "0.65 eV"}}, "failed": {"barrier for electrons": "an error in a change of 1.63 eV, against a bar of 0.50 and 1.60 for predicting no change"}}, "known_limit": "Against 12 measured cases on GaN and SiC, ten of this method's conduction edges were within about 0.8 eV, as often high as low. MgO's was about 3 eV too low, and that of an oxide of Al and Ti 1.5 eV too high. So a change in the barrier for electrons between insulators was no better than predicting none.", "caveats": ["By our own rule, a cell is partly crystallised if its cations' strongest Bragg peak is over half a perfect crystal's. Glassy ones have 0.15 to 0.4 of it, and some lie between.", "The hybrid's gaps of these glasses can miss those of real films by about 2 eV either way. Silica's is 9.9 eV against a measured 8.9 (Afanas'ev and Stesmans, 2000), and MgO's barriers on GaN are 2.3 eV for holes and 0.1 for electrons, against a measured 1.2 and 2.8 (Supardan and colleagues, 2019)."], "against_photoemission": "This very pair wasn't compared. In the check's La₂O₃ on GaN, the barrier for holes is 0.97 eV below one group's measured value. Nitrogen moves the valence edge, and this design may miss by another amount.", "quench_ps": 13.8, "partly_crystallised": false, "strongest_bragg_peak_of_the_cations": 0.283, "barriers_ev": {"electrons": 1.075, "holes": -0.731}, "r2scan_gap_at_one_k_point_ev": 0.945, "largest_force_left_ev_angstrom": 0.111, "structure_from_learned_potential": {"lattice_angstrom": [[9.567, 5.524, 0.0], [-9.567, 5.524, 0.0], [0.0, 0.0, 49.107]], "sites_fractional": [["Ga", 0.9982, 0.5213, 0.5716], ["Ga", 0.1465, 0.8143, 0.571], ["Ga", 0.9941, 0.9956, 0.5726], ["Ga", 0.1739, 0.3367, 0.5728], ["Ga", 0.3334, 0.667, 0.5712], ["Ga", 0.3272, 0.1559, 0.5627], ["Ga", 0.5051, 0.5058, 0.5694], ["Ga", 0.6642, 0.8369, 0.5703], ["Ga", 0.4945, 0.0065, 0.5731], ["Ga", 0.663, 0.3332, 0.5734], ["Ga", 0.8487, 0.6667, 0.5713], ["Ga", 0.8351, 0.1743, 0.5733], ["N", 0.1717, 0.6665, 0.5564], ["N", 0.3191, 0.9855, 0.5573], ["N", 0.1616, 0.1647, 0.5591], ["N", 0.3361, 0.5018, 0.5579], ["N", 0.4967, 0.838, 0.5586], ["N", 0.4952, 0.329, 0.5584], ["N", 0.6766, 0.6719, 0.5592], ["N", 0.8344, 0.0073, 0.5592], ["N", 0.6672, 0.1695, 0.5593], ["N", 0.8232, 0.4927, 0.557], ["N", 0.9981, 0.839, 0.5564], ["N", 0.0048, 0.345, 0.562], ["Ga", 0.1676, 0.6665, 0.5176], ["Ga", 0.3319, 0.9952, 0.5174], ["Ga", 0.1634, 0.1662, 0.5179], ["Ga", 0.3332, 0.5006, 0.5183], ["Ga", 0.499, 0.8339, 0.5188], ["Ga", 0.5022, 0.3347, 0.5177], ["Ga", 0.6695, 0.6684, 0.5187], ["Ga", 0.8336, 0.0013, 0.519], ["Ga", 0.6671, 0.1672, 0.5193], ["Ga", 0.8319, 0.4988, 0.5179], ["Ga", 1.0, 0.8344, 0.5176], ["Ga", 0.0003, 0.3354, 0.5198], ["N", 0.0, 0.5, 0.5054], ["N", 0.1667, 0.8333, 0.5054], ["N", 0.0, 0.0, 0.5054], ["N", 0.1667, 0.3333, 0.5054], ["N", 0.3333, 0.6667, 0.5054], ["N", 0.3333, 0.1667, 0.5054], ["N", 0.5, 0.5, 0.5054], ["N", 0.6667, 0.8333, 0.5054], ["N", 0.5, 0.0, 0.5054], ["N", 0.6667, 0.3333, 0.5054], ["N", 0.8333, 0.6667, 0.5054], ["N", 0.8333, 0.1667, 0.5054], ["Ga", 0.0, 0.5, 0.4656], ["Ga", 0.1667, 0.8333, 0.4656], ["Ga", 0.0, 0.0, 0.4656], ["Ga", 0.1667, 0.3333, 0.4656], ["Ga", 0.3333, 0.6667, 0.4656], ["Ga", 0.3333, 0.1667, 0.4656], ["Ga", 0.5, 0.5, 0.4656], ["Ga", 0.6667, 0.8333, 0.4656], ["Ga", 0.5, 0.0, 0.4656], ["Ga", 0.6667, 0.3333, 0.4656], ["Ga", 0.8333, 0.6667, 0.4656], ["Ga", 0.8333, 0.1667, 0.4656], ["N", 0.1667, 0.6667, 0.4525], ["N", 0.3333, 1.0, 0.4525], ["N", 0.1667, 0.1667, 0.4525], ["N", 0.3333, 0.5, 0.4525], ["N", 0.5, 0.8333, 0.4525], ["N", 0.5, 0.3333, 0.4525], ["N", 0.6667, 0.6667, 0.4525], ["N", 0.8333, 1.0, 0.4525], ["N", 0.6667, 0.1667, 0.4525], ["N", 0.8333, 0.5, 0.4525], ["N", 0.0, 0.8333, 0.4525], ["N", 1.0, 0.3333, 0.4525], ["Ga", 0.1667, 0.6667, 0.4127], ["Ga", 0.3333, 1.0, 0.4127], ["Ga", 0.1667, 0.1667, 0.4127], ["Ga", 0.3333, 0.5, 0.4127], ["Ga", 0.5, 0.8333, 0.4127], ["Ga", 0.5, 0.3333, 0.4127], ["Ga", 0.6667, 0.6667, 0.4127], ["Ga", 0.8333, 1.0, 0.4127], ["Ga", 0.6667, 0.1667, 0.4127], ["Ga", 0.8333, 0.5, 0.4127], ["Ga", 0.0, 0.8333, 0.4127], ["Ga", 1.0, 0.3333, 0.4127], ["N", 0.0, 0.5, 0.3997], ["N", 0.1667, 0.8333, 0.3997], ["N", 0.0, 0.0, 0.3997], ["N", 0.1667, 0.3333, 0.3997], ["N", 0.3333, 0.6667, 0.3997], ["N", 0.3333, 0.1667, 0.3997], ["N", 0.5, 0.5, 0.3997], ["N", 0.6667, 0.8333, 0.3997], ["N", 0.5, 0.0, 0.3997], ["N", 0.6667, 0.3333, 0.3997], ["N", 0.8333, 0.6667, 0.3997], ["N", 0.8333, 0.1667, 0.3997], ["Ga", 0.0, 0.5, 0.3598], ["Ga", 0.1667, 0.8333, 0.3598], ["Ga", 0.0, 0.0, 0.3598], ["Ga", 0.1667, 0.3333, 0.3598], ["Ga", 0.3333, 0.6667, 0.3598], ["Ga", 0.3333, 0.1667, 0.3598], ["Ga", 0.5, 0.5, 0.3598], ["Ga", 0.6667, 0.8333, 0.3598], ["Ga", 0.5, 0.0, 0.3598], ["Ga", 0.6667, 0.3333, 0.3598], ["Ga", 0.8333, 0.6667, 0.3598], ["Ga", 0.8333, 0.1667, 0.3598], ["N", 0.1667, 0.6667, 0.3468], ["N", 0.3333, 1.0, 0.3468], ["N", 0.1667, 0.1667, 0.3468], ["N", 0.3333, 0.5, 0.3468], ["N", 0.5, 0.8333, 0.3468], ["N", 0.5, 0.3333, 0.3468], ["N", 0.6667, 0.6667, 0.3468], ["N", 0.8333, 1.0, 0.3468], ["N", 0.6667, 0.1667, 0.3468], ["N", 0.8333, 0.5, 0.3468], ["N", 0.0, 0.8333, 0.3468], ["N", 1.0, 0.3333, 0.3468], ["H", 0.3333, 1.0, 0.326], ["H", 0.1667, 0.1667, 0.326], ["H", 0.3333, 0.5, 0.326], ["H", 0.5, 0.8333, 0.326], ["H", 0.6667, 0.6667, 0.326], ["H", 0.6667, 0.1667, 0.326], ["H", 0.8333, 0.5, 0.326], ["H", 0.0, 0.8333, 0.326], ["H", 1.0, 0.3333, 0.326], ["Ga", 0.0063, 0.4976, 0.9986], ["Ga", 0.1674, 0.8317, 0.0072], ["Ga", 0.0015, 0.0013, 0.9972], ["Ga", 0.1812, 0.3307, 0.9977], ["Ga", 0.3388, 0.6683, 0.9994], ["Ga", 0.3353, 0.1629, 0.9997], ["Ga", 0.5018, 0.5011, 0.0108], ["Ga", 0.6671, 0.8318, 0.9989], ["Ga", 0.5031, 0.9949, 0.0001], ["Ga", 0.6753, 0.3352, 0.9962], ["Ga", 0.8324, 0.6611, 0.9989], ["Ga", 0.8368, 0.1651, 0.0064], ["N", 0.1694, 0.6647, 0.0131], ["N", 0.3368, 0.9983, 0.0136], ["N", 0.1702, 0.1633, 0.013], ["N", 0.3332, 0.5004, 0.0145], ["N", 0.503, 0.8311, 0.0138], ["N", 0.5048, 0.3323, 0.0127], ["N", 0.6717, 0.6684, 0.014], ["N", 0.8338, 0.9966, 0.0134], ["N", 0.6692, 0.1678, 0.0128], ["N", 0.8392, 0.4979, 0.0123], ["N", 0.9984, 0.8311, 0.0123], ["N", 0.0098, 0.3312, 0.0116], ["Ga", 0.1669, 0.6648, 0.0535], ["Ga", 0.3351, 0.0012, 0.0538], ["Ga", 0.1667, 0.1662, 0.0523], ["Ga", 0.3303, 0.4999, 0.0542], ["Ga", 0.5005, 0.8329, 0.0529], ["Ga", 0.5008, 0.3301, 0.0535], ["Ga", 0.6703, 0.6702, 0.0541], ["Ga", 0.8335, 0.9982, 0.0533], ["Ga", 0.6659, 0.1672, 0.0531], ["Ga", 0.8338, 0.4994, 0.052], ["Ga", 0.9981, 0.8335, 0.053], ["Ga", 0.0029, 0.3346, 0.0529], ["N", 0.0, 0.5, 0.0659], ["N", 0.1667, 0.8333, 0.0659], ["N", 0.0, 0.0, 0.0659], ["N", 0.1667, 0.3333, 0.0659], ["N", 0.3333, 0.6667, 0.0659], ["N", 0.3333, 0.1667, 0.0659], ["N", 0.5, 0.5, 0.0659], ["N", 0.6667, 0.8333, 0.0659], ["N", 0.5, 0.0, 0.0659], ["N", 0.6667, 0.3333, 0.0659], ["N", 0.8333, 0.6667, 0.0659], ["N", 0.8333, 0.1667, 0.0659], ["Ga", 0.0, 0.5, 0.1058], ["Ga", 0.1667, 0.8333, 0.1058], ["Ga", 0.0, 0.0, 0.1058], ["Ga", 0.1667, 0.3333, 0.1058], ["Ga", 0.3333, 0.6667, 0.1058], ["Ga", 0.3333, 0.1667, 0.1058], ["Ga", 0.5, 0.5, 0.1058], ["Ga", 0.6667, 0.8333, 0.1058], ["Ga", 0.5, 0.0, 0.1058], ["Ga", 0.6667, 0.3333, 0.1058], ["Ga", 0.8333, 0.6667, 0.1058], ["Ga", 0.8333, 0.1667, 0.1058], ["N", 0.1667, 0.6667, 0.1188], ["N", 0.3333, 1.0, 0.1188], ["N", 0.1667, 0.1667, 0.1188], ["N", 0.3333, 0.5, 0.1188], ["N", 0.5, 0.8333, 0.1188], ["N", 0.5, 0.3333, 0.1188], ["N", 0.6667, 0.6667, 0.1188], ["N", 0.8333, 1.0, 0.1188], ["N", 0.6667, 0.1667, 0.1188], ["N", 0.8333, 0.5, 0.1188], ["N", 0.0, 0.8333, 0.1188], ["N", 1.0, 0.3333, 0.1188], ["Ga", 0.1667, 0.6667, 0.1587], ["Ga", 0.3333, 1.0, 0.1587], ["Ga", 0.1667, 0.1667, 0.1587], ["Ga", 0.3333, 0.5, 0.1587], ["Ga", 0.5, 0.8333, 0.1587], ["Ga", 0.5, 0.3333, 0.1587], ["Ga", 0.6667, 0.6667, 0.1587], ["Ga", 0.8333, 1.0, 0.1587], ["Ga", 0.6667, 0.1667, 0.1587], ["Ga", 0.8333, 0.5, 0.1587], ["Ga", 0.0, 0.8333, 0.1587], ["Ga", 1.0, 0.3333, 0.1587], ["N", 0.0, 0.5, 0.1717], ["N", 0.1667, 0.8333, 0.1717], ["N", 0.0, 0.0, 0.1717], ["N", 0.1667, 0.3333, 0.1717], ["N", 0.3333, 0.6667, 0.1717], ["N", 0.3333, 0.1667, 0.1717], ["N", 0.5, 0.5, 0.1717], ["N", 0.6667, 0.8333, 0.1717], ["N", 0.5, 0.0, 0.1717], ["N", 0.6667, 0.3333, 0.1717], ["N", 0.8333, 0.6667, 0.1717], ["N", 0.8333, 0.1667, 0.1717], ["Ga", 0.0, 0.5, 0.2116], ["Ga", 0.1667, 0.8333, 0.2116], ["Ga", 0.0, 0.0, 0.2116], ["Ga", 0.1667, 0.3333, 0.2116], ["Ga", 0.3333, 0.6667, 0.2116], ["Ga", 0.3333, 0.1667, 0.2116], ["Ga", 0.5, 0.5, 0.2116], ["Ga", 0.6667, 0.8333, 0.2116], ["Ga", 0.5, 0.0, 0.2116], ["Ga", 0.6667, 0.3333, 0.2116], ["Ga", 0.8333, 0.6667, 0.2116], ["Ga", 0.8333, 0.1667, 0.2116], ["N", 0.1667, 0.6667, 0.2246], ["N", 0.3333, 1.0, 0.2246], ["N", 0.1667, 0.1667, 0.2246], ["N", 0.3333, 0.5, 0.2246], ["N", 0.5, 0.8333, 0.2246], ["N", 0.5, 0.3333, 0.2246], ["N", 0.6667, 0.6667, 0.2246], ["N", 0.8333, 1.0, 0.2246], ["N", 0.6667, 0.1667, 0.2246], ["N", 0.8333, 0.5, 0.2246], ["N", 0.0, 0.8333, 0.2246], ["N", 1.0, 0.3333, 0.2246], ["H", 0.3333, 1.0, 0.2454], ["H", 0.1667, 0.1667, 0.2454], ["H", 0.3333, 0.5, 0.2454], ["H", 0.5, 0.8333, 0.2454], ["H", 0.6667, 0.6667, 0.2454], ["H", 0.6667, 0.1667, 0.2454], ["H", 0.8333, 0.5, 0.2454], ["H", 0.0, 0.8333, 0.2454], ["H", 1.0, 0.3333, 0.2454], ["O", 0.3567, 0.1624, 0.9627], ["N", 0.4326, 0.5627, 0.7714], ["La", 0.2231, 0.0363, 0.6857], ["O", 0.5935, 0.2078, 0.7245], ["La", 0.9566, 0.7373, 0.7428], ["N", 0.257, 0.6911, 0.9027], ["O", 0.7253, 0.8913, 0.8992], ["O", 0.2301, 0.3007, 0.809], ["O", 0.8838, 0.9076, 0.7503], ["O", 0.1275, 0.7465, 0.8545], ["Lu", 0.806, 0.9811, 0.6307], ["La", 0.8292, 0.0831, 0.7577], ["O", 0.1839, 0.8863, 0.7215], ["N", 0.5264, 0.4013, 0.8436], ["La", 0.837, 0.1438, 0.8906], ["Lu", 0.5973, 0.5721, 0.7423], ["O", 0.7693, 0.6, 0.893], ["Lu", 0.4386, 0.7372, 0.7471], ["N", 0.4662, 0.0546, 0.6084], ["La", 0.5325, 0.6048, 0.8742], ["O", 0.1986, 0.331, 0.6104], ["O", 0.8608, 0.3134, 0.7793], ["La", 0.9681, 0.7862, 0.6399], ["O", 0.9147, 0.4426, 0.7293], ["O", 0.4345, 0.8965, 0.7141], ["O", 0.6422, 0.8414, 0.6072], ["La", 0.6539, 0.3429, 0.8736], ["O", 0.5438, 0.698, 0.7169], ["N", 0.6748, 0.3412, 0.9582], ["La", 0.5022, 0.4366, 0.9467], ["O", 0.4763, 0.1477, 0.6654], ["La", 0.7833, 0.8485, 0.6985], ["La", 0.4171, 0.1598, 0.8201], ["O", 0.0763, 0.6711, 0.7709], ["La", 0.2814, 0.3013, 0.7631], ["O", 0.0259, 0.4929, 0.9617], ["O", 0.7394, 0.5439, 0.7685], ["Lu", 0.1489, 0.7508, 0.81], ["La", 0.8686, 0.5075, 0.9337], ["O", 0.5272, 0.2373, 0.7793], ["La", 0.1232, 0.454, 0.6321], ["O", 0.789, 0.0883, 0.7099], ["La", 0.7168, 0.563, 0.8147], ["Lu", 0.7191, 0.3488, 0.756], ["O", 0.6583, 0.3532, 0.6113], ["La", 0.5171, 0.6481, 0.6381], ["O", 0.0774, 0.292, 0.7451], ["O", 0.8365, 0.1785, 0.6122], ["O", 0.7489, 0.7813, 0.6527], ["La", 0.5784, 0.9224, 0.8157], ["O", 0.5632, 0.7047, 0.83], ["O", 0.3123, 0.6513, 0.6093], ["O", 0.0041, 0.9661, 0.6743], ["Lu", 0.9208, 0.304, 0.6997], ["La", 0.1942, 0.2574, 0.8602], ["La", 0.2016, 0.4939, 0.9318], ["O", 0.3564, 0.9197, 0.8032], ["O", 0.9752, 0.2612, 0.8523], ["La", 0.3966, 0.0205, 0.755], ["N", 0.9941, 0.0071, 0.9602], ["O", 0.6623, 0.8173, 0.9623], ["O", 0.5314, 0.0362, 0.9064], ["Lu", 0.2419, 0.7486, 0.6979], ["O", 0.1845, 0.5778, 0.8134], ["O", 0.0941, 0.3638, 0.6747], ["La", 0.5044, 0.8244, 0.9309], ["N", 0.3, 0.4923, 0.8599], ["Lu", 0.8332, 0.2655, 0.8225], ["O", 0.8238, 0.0566, 0.8056], ["La", 0.8359, 0.8263, 0.933], ["O", 0.97, 0.9588, 0.6101], ["O", 0.9489, 0.7819, 0.8151], ["O", 0.5719, 0.9381, 0.7671], ["Lu", 0.6641, 0.1888, 0.6324], ["La", 0.1711, 0.1271, 0.9315], ["Lu", 0.5175, 0.1513, 0.9396], ["O", 0.077, 0.2406, 0.9041], ["O", 0.4675, 0.2865, 0.912], ["La", 0.3783, 0.8657, 0.6353], ["O", 0.6279, 0.986, 0.6545], ["La", 0.4142, 0.2864, 0.6248], ["O", 0.8327, 0.4566, 0.8362], ["Lu", 0.3513, 0.5306, 0.8153], ["O", 0.2335, 0.6051, 0.729], ["N", 0.7652, 0.6295, 0.7105], ["Lu", 0.0676, 0.4792, 0.7599], ["La", 0.9527, 0.7938, 0.8675], ["O", 0.7659, 0.288, 0.6726], ["O", 0.2529, 0.3526, 0.9626], ["O", 0.4497, 0.3824, 0.7243], ["La", 0.1069, 0.5275, 0.8639], ["O", 0.1695, 0.0446, 0.8403], ["N", 0.1849, 0.8407, 0.6623], ["La", 0.6183, 0.3948, 0.6886], ["O", 0.8036, 0.6424, 0.962], ["O", 0.4593, 0.5726, 0.9198], ["La", 0.0309, 0.0111, 0.803], ["O", 0.2232, 0.0677, 0.7758], ["Lu", 0.5976, 0.0721, 0.6926], ["La", 0.289, 0.8977, 0.8879], ["O", 0.8645, 0.3626, 0.8981], ["N", 0.4429, 0.4203, 0.6627], ["O", 0.3405, 0.6612, 0.963], ["N", 0.0856, 0.9085, 0.9037], ["O", 0.5109, 0.5014, 0.6065], ["N", 0.0017, 0.6691, 0.5985], ["La", 0.3151, 0.4707, 0.6967], ["O", 0.5029, 0.9855, 0.9635], ["O", 0.3181, 0.6433, 0.6675], ["N", 0.6234, 0.1381, 0.8399]]}, "structure_after_r2scan": {"lattice_angstrom": [[9.567, 5.524, 0.0], [-9.567, 5.524, 0.0], [0.0, 0.0, 49.107]], "sites_fractional": [["Ga", 0.9967, 0.5194, 0.5711], ["Ga", 0.1446, 0.8122, 0.5705], ["Ga", 0.9939, 0.9959, 0.5726], ["Ga", 0.1734, 0.336, 0.5733], ["Ga", 0.3323, 0.6683, 0.571], ["Ga", 0.3349, 0.1505, 0.5677], ["Ga", 0.5037, 0.5049, 0.5698], ["Ga", 0.666, 0.8382, 0.5709], ["Ga", 0.4914, 0.0051, 0.5725], ["Ga", 0.6621, 0.3339, 0.5734], ["Ga", 0.8468, 0.6655, 0.5709], ["Ga", 0.8325, 0.1721, 0.5738], ["N", 0.169, 0.6642, 0.5559], ["N", 0.3166, 0.9807, 0.5562], ["N", 0.1677, 0.1639, 0.5605], ["N", 0.3351, 0.5021, 0.558], ["N", 0.4979, 0.8379, 0.5586], ["N", 0.4946, 0.3288, 0.5586], ["N", 0.6754, 0.6715, 0.5592], ["N", 0.8348, 0.008, 0.5589], ["N", 0.6661, 0.1692, 0.5592], ["N", 0.8228, 0.4924, 0.5566], ["N", 0.9965, 0.838, 0.5563], ["N", 0.0032, 0.3425, 0.5619], ["Ga", 0.1676, 0.6668, 0.5175], ["Ga", 0.3313, 0.9963, 0.5174], ["Ga", 0.1656, 0.166, 0.5192], ["Ga", 0.333, 0.5005, 0.5186], ["Ga", 0.4991, 0.8341, 0.5191], ["Ga", 0.5006, 0.3334, 0.5184], ["Ga", 0.6693, 0.6683, 0.519], ["Ga", 0.8336, 0.0016, 0.5191], ["Ga", 0.6672, 0.1672, 0.5195], ["Ga", 0.8317, 0.4987, 0.5178], ["Ga", 0.0001, 0.8344, 0.5177], ["Ga", 0.0001, 0.3351, 0.5202], ["N", 0.0, 0.5, 0.5054], ["N", 0.1667, 0.8333, 0.5054], ["N", 0.0, 0.0, 0.5054], ["N", 0.1667, 0.3333, 0.5054], ["N", 0.3333, 0.6667, 0.5054], ["N", 0.3333, 0.1667, 0.5054], ["N", 0.5, 0.5, 0.5054], ["N", 0.6667, 0.8333, 0.5054], ["N", 0.5, 0.0, 0.5054], ["N", 0.6667, 0.3333, 0.5054], ["N", 0.8333, 0.6667, 0.5054], ["N", 0.8333, 0.1667, 0.5054], ["Ga", 0.0, 0.5, 0.4656], ["Ga", 0.1667, 0.8333, 0.4656], ["Ga", 0.0, 0.0, 0.4656], ["Ga", 0.1667, 0.3333, 0.4656], ["Ga", 0.3333, 0.6667, 0.4656], ["Ga", 0.3333, 0.1667, 0.4656], ["Ga", 0.5, 0.5, 0.4656], ["Ga", 0.6667, 0.8333, 0.4656], ["Ga", 0.5, 0.0, 0.4656], ["Ga", 0.6667, 0.3333, 0.4656], ["Ga", 0.8333, 0.6667, 0.4656], ["Ga", 0.8333, 0.1667, 0.4656], ["N", 0.1667, 0.6667, 0.4525], ["N", 0.3333, 1.0, 0.4525], ["N", 0.1667, 0.1667, 0.4525], ["N", 0.3333, 0.5, 0.4525], ["N", 0.5, 0.8333, 0.4525], ["N", 0.5, 0.3333, 0.4525], ["N", 0.6667, 0.6667, 0.4525], ["N", 0.8333, 1.0, 0.4525], ["N", 0.6667, 0.1667, 0.4525], ["N", 0.8333, 0.5, 0.4525], ["N", 0.0, 0.8333, 0.4525], ["N", 1.0, 0.3333, 0.4525], ["Ga", 0.1667, 0.6667, 0.4127], ["Ga", 0.3333, 1.0, 0.4127], ["Ga", 0.1667, 0.1667, 0.4127], ["Ga", 0.3333, 0.5, 0.4127], ["Ga", 0.5, 0.8333, 0.4127], ["Ga", 0.5, 0.3333, 0.4127], ["Ga", 0.6667, 0.6667, 0.4127], ["Ga", 0.8333, 1.0, 0.4127], ["Ga", 0.6667, 0.1667, 0.4127], ["Ga", 0.8333, 0.5, 0.4127], ["Ga", 0.0, 0.8333, 0.4127], ["Ga", 1.0, 0.3333, 0.4127], ["N", 0.0, 0.5, 0.3997], ["N", 0.1667, 0.8333, 0.3997], ["N", 0.0, 0.0, 0.3997], ["N", 0.1667, 0.3333, 0.3997], ["N", 0.3333, 0.6667, 0.3997], ["N", 0.3333, 0.1667, 0.3997], ["N", 0.5, 0.5, 0.3997], ["N", 0.6667, 0.8333, 0.3997], ["N", 0.5, 0.0, 0.3997], ["N", 0.6667, 0.3333, 0.3997], ["N", 0.8333, 0.6667, 0.3997], ["N", 0.8333, 0.1667, 0.3997], ["Ga", 0.0, 0.5, 0.3598], ["Ga", 0.1667, 0.8333, 0.3598], ["Ga", 0.0, 0.0, 0.3598], ["Ga", 0.1667, 0.3333, 0.3598], ["Ga", 0.3333, 0.6667, 0.3598], ["Ga", 0.3333, 0.1667, 0.3598], ["Ga", 0.5, 0.5, 0.3598], ["Ga", 0.6667, 0.8333, 0.3598], ["Ga", 0.5, 0.0, 0.3598], ["Ga", 0.6667, 0.3333, 0.3598], ["Ga", 0.8333, 0.6667, 0.3598], ["Ga", 0.8333, 0.1667, 0.3598], ["N", 0.1667, 0.6667, 0.3468], ["N", 0.3333, 1.0, 0.3468], ["N", 0.1667, 0.1667, 0.3468], ["N", 0.3333, 0.5, 0.3468], ["N", 0.5, 0.8333, 0.3468], ["N", 0.5, 0.3333, 0.3468], ["N", 0.6667, 0.6667, 0.3468], ["N", 0.8333, 1.0, 0.3468], ["N", 0.6667, 0.1667, 0.3468], ["N", 0.8333, 0.5, 0.3468], ["N", 0.0, 0.8333, 0.3468], ["N", 1.0, 0.3333, 0.3468], ["H", 0.3333, 1.0, 0.326], ["H", 0.1667, 0.1667, 0.326], ["H", 0.3333, 0.5, 0.326], ["H", 0.5, 0.8333, 0.326], ["H", 0.6667, 0.6667, 0.326], ["H", 0.6667, 0.1667, 0.326], ["H", 0.8333, 0.5, 0.326], ["H", 0.0, 0.8333, 0.326], ["H", 1.0, 0.3333, 0.326], ["Ga", 0.0053, 0.5001, 0.9979], ["Ga", 0.167, 0.8332, 0.0062], ["Ga", 0.0017, 0.0017, 0.9967], ["Ga", 0.1798, 0.3332, 0.9972], ["Ga", 0.3379, 0.6698, 0.9987], ["Ga", 0.3343, 0.1657, 0.9993], ["Ga", 0.5011, 0.5024, 0.0105], ["Ga", 0.6657, 0.8321, 0.9987], ["Ga", 0.5019, 0.9963, 0.9996], ["Ga", 0.6756, 0.3365, 0.9958], ["Ga", 0.8301, 0.6618, 0.999], ["Ga", 0.8363, 0.166, 0.0056], ["N", 0.1692, 0.6665, 0.0131], ["N", 0.3359, 0.0002, 0.0134], ["N", 0.1693, 0.1657, 0.0129], ["N", 0.333, 0.5023, 0.0144], ["N", 0.5021, 0.8328, 0.0137], ["N", 0.5047, 0.3341, 0.0129], ["N", 0.6702, 0.6696, 0.0144], ["N", 0.8333, 0.9976, 0.0131], ["N", 0.6687, 0.1679, 0.0127], ["N", 0.8388, 0.4995, 0.0125], ["N", 0.9978, 0.8309, 0.0125], ["N", 0.0085, 0.3331, 0.0115], ["Ga", 0.1668, 0.6652, 0.053], ["Ga", 0.3349, 0.0012, 0.0533], ["Ga", 0.1665, 0.1665, 0.052], ["Ga", 0.3301, 0.5001, 0.0538], ["Ga", 0.5003, 0.8331, 0.0525], ["Ga", 0.5009, 0.3304, 0.0531], ["Ga", 0.6701, 0.6702, 0.0539], ["Ga", 0.8334, 0.9984, 0.0528], ["Ga", 0.6658, 0.1671, 0.0527], ["Ga", 0.8339, 0.4996, 0.0518], ["Ga", 0.9981, 0.8332, 0.0527], ["Ga", 0.0028, 0.3348, 0.0524], ["N", 0.0, 0.5, 0.0659], ["N", 0.1667, 0.8333, 0.0659], ["N", 0.0, 0.0, 0.0659], ["N", 0.1667, 0.3333, 0.0659], ["N", 0.3333, 0.6667, 0.0659], ["N", 0.3333, 0.1667, 0.0659], ["N", 0.5, 0.5, 0.0659], ["N", 0.6667, 0.8333, 0.0659], ["N", 0.5, 0.0, 0.0659], ["N", 0.6667, 0.3333, 0.0659], ["N", 0.8333, 0.6667, 0.0659], ["N", 0.8333, 0.1667, 0.0659], ["Ga", 0.0, 0.5, 0.1058], ["Ga", 0.1667, 0.8333, 0.1058], ["Ga", 0.0, 0.0, 0.1058], ["Ga", 0.1667, 0.3333, 0.1058], ["Ga", 0.3333, 0.6667, 0.1058], ["Ga", 0.3333, 0.1667, 0.1058], ["Ga", 0.5, 0.5, 0.1058], ["Ga", 0.6667, 0.8333, 0.1058], ["Ga", 0.5, 0.0, 0.1058], ["Ga", 0.6667, 0.3333, 0.1058], ["Ga", 0.8333, 0.6667, 0.1058], ["Ga", 0.8333, 0.1667, 0.1058], ["N", 0.1667, 0.6667, 0.1188], ["N", 0.3333, 1.0, 0.1188], ["N", 0.1667, 0.1667, 0.1188], ["N", 0.3333, 0.5, 0.1188], ["N", 0.5, 0.8333, 0.1188], ["N", 0.5, 0.3333, 0.1188], ["N", 0.6667, 0.6667, 0.1188], ["N", 0.8333, 1.0, 0.1188], ["N", 0.6667, 0.1667, 0.1188], ["N", 0.8333, 0.5, 0.1188], ["N", 0.0, 0.8333, 0.1188], ["N", 1.0, 0.3333, 0.1188], ["Ga", 0.1667, 0.6667, 0.1587], ["Ga", 0.3333, 1.0, 0.1587], ["Ga", 0.1667, 0.1667, 0.1587], ["Ga", 0.3333, 0.5, 0.1587], ["Ga", 0.5, 0.8333, 0.1587], ["Ga", 0.5, 0.3333, 0.1587], ["Ga", 0.6667, 0.6667, 0.1587], ["Ga", 0.8333, 1.0, 0.1587], ["Ga", 0.6667, 0.1667, 0.1587], ["Ga", 0.8333, 0.5, 0.1587], ["Ga", 0.0, 0.8333, 0.1587], ["Ga", 1.0, 0.3333, 0.1587], ["N", 0.0, 0.5, 0.1717], ["N", 0.1667, 0.8333, 0.1717], ["N", 0.0, 0.0, 0.1717], ["N", 0.1667, 0.3333, 0.1717], ["N", 0.3333, 0.6667, 0.1717], ["N", 0.3333, 0.1667, 0.1717], ["N", 0.5, 0.5, 0.1717], ["N", 0.6667, 0.8333, 0.1717], ["N", 0.5, 0.0, 0.1717], ["N", 0.6667, 0.3333, 0.1717], ["N", 0.8333, 0.6667, 0.1717], ["N", 0.8333, 0.1667, 0.1717], ["Ga", 0.0, 0.5, 0.2116], ["Ga", 0.1667, 0.8333, 0.2116], ["Ga", 0.0, 0.0, 0.2116], ["Ga", 0.1667, 0.3333, 0.2116], ["Ga", 0.3333, 0.6667, 0.2116], ["Ga", 0.3333, 0.1667, 0.2116], ["Ga", 0.5, 0.5, 0.2116], ["Ga", 0.6667, 0.8333, 0.2116], ["Ga", 0.5, 0.0, 0.2116], ["Ga", 0.6667, 0.3333, 0.2116], ["Ga", 0.8333, 0.6667, 0.2116], ["Ga", 0.8333, 0.1667, 0.2116], ["N", 0.1667, 0.6667, 0.2246], ["N", 0.3333, 1.0, 0.2246], ["N", 0.1667, 0.1667, 0.2246], ["N", 0.3333, 0.5, 0.2246], ["N", 0.5, 0.8333, 0.2246], ["N", 0.5, 0.3333, 0.2246], ["N", 0.6667, 0.6667, 0.2246], ["N", 0.8333, 1.0, 0.2246], ["N", 0.6667, 0.1667, 0.2246], ["N", 0.8333, 0.5, 0.2246], ["N", 0.0, 0.8333, 0.2246], ["N", 1.0, 0.3333, 0.2246], ["H", 0.3333, 1.0, 0.2454], ["H", 0.1667, 0.1667, 0.2454], ["H", 0.3333, 0.5, 0.2454], ["H", 0.5, 0.8333, 0.2454], ["H", 0.6667, 0.6667, 0.2454], ["H", 0.6667, 0.1667, 0.2454], ["H", 0.8333, 0.5, 0.2454], ["H", 0.0, 0.8333, 0.2454], ["H", 1.0, 0.3333, 0.2454], ["O", 0.3545, 0.1699, 0.9627], ["N", 0.3805, 0.5505, 0.7689], ["La", 0.1843, 0.0353, 0.6833], ["O", 0.5636, 0.1992, 0.7242], ["La", 0.9276, 0.7325, 0.7451], ["N", 0.2642, 0.7041, 0.9027], ["O", 0.7197, 0.9038, 0.9018], ["O", 0.2072, 0.2898, 0.8067], ["O", 0.8477, 0.9002, 0.7513], ["O", 0.1143, 0.7482, 0.8538], ["Lu", 0.8082, 0.988, 0.6338], ["La", 0.7807, 0.0687, 0.7567], ["O", 0.1371, 0.8786, 0.7182], ["N", 0.5154, 0.3967, 0.8447], ["La", 0.814, 0.1423, 0.8939], ["Lu", 0.5661, 0.5724, 0.744], ["O", 0.7961, 0.6374, 0.8988], ["Lu", 0.395, 0.7286, 0.7455], ["N", 0.4463, 0.0657, 0.6055], ["La", 0.4898, 0.5803, 0.8718], ["O", 0.1952, 0.3381, 0.6108], ["O", 0.8285, 0.3047, 0.7786], ["La", 0.9429, 0.7751, 0.6375], ["O", 0.881, 0.4395, 0.7294], ["O", 0.3946, 0.8911, 0.7119], ["O", 0.6499, 0.8491, 0.6074], ["La", 0.6313, 0.3166, 0.8732], ["O", 0.5169, 0.7003, 0.7173], ["N", 0.6758, 0.3399, 0.9582], ["La", 0.5047, 0.4486, 0.9467], ["O", 0.4543, 0.1446, 0.6634], ["La", 0.7543, 0.8401, 0.6986], ["La", 0.3809, 0.1616, 0.8191], ["O", 0.0883, 0.6869, 0.7669], ["La", 0.2454, 0.2925, 0.7604], ["O", 0.024, 0.5006, 0.9613], ["O", 0.7081, 0.5352, 0.7696], ["Lu", 0.1236, 0.7465, 0.8087], ["La", 0.8648, 0.5158, 0.9325], ["O", 0.4857, 0.2301, 0.7779], ["La", 0.1155, 0.4639, 0.6325], ["O", 0.7594, 0.0803, 0.7089], ["La", 0.7081, 0.5492, 0.8163], ["Lu", 0.685, 0.3405, 0.756], ["O", 0.6603, 0.3584, 0.6107], ["La", 0.5035, 0.6575, 0.6373], ["O", 0.0422, 0.2901, 0.74], ["O", 0.8267, 0.1766, 0.6124], ["O", 0.7303, 0.7714, 0.653], ["La", 0.5355, 0.9115, 0.815], ["O", 0.5119, 0.6955, 0.8299], ["O", 0.3098, 0.666, 0.6085], ["O", 0.9711, 0.9835, 0.6692], ["Lu", 0.902, 0.2997, 0.701], ["La", 0.1463, 0.2364, 0.8601], ["La", 0.1954, 0.4972, 0.9301], ["O", 0.3254, 0.9235, 0.8032], ["O", 0.9384, 0.2417, 0.8523], ["La", 0.3556, 0.0112, 0.754], ["N", 0.9959, 0.0008, 0.96], ["O", 0.6539, 0.8125, 0.9623], ["O", 0.552, 0.0633, 0.9051], ["Lu", 0.2017, 0.7438, 0.6961], ["O", 0.1436, 0.5626, 0.8127], ["O", 0.0693, 0.3596, 0.6737], ["La", 0.4988, 0.826, 0.9304], ["N", 0.2596, 0.4706, 0.8592], ["Lu", 0.8009, 0.2457, 0.8216], ["O", 0.7834, 0.0439, 0.8045], ["La", 0.8279, 0.8245, 0.9325], ["O", 0.9613, 0.9566, 0.6095], ["O", 0.93, 0.7681, 0.8102], ["O", 0.5304, 0.9286, 0.7658], ["Lu", 0.6551, 0.1924, 0.6327], ["La", 0.1683, 0.1339, 0.9313], ["Lu", 0.5149, 0.1577, 0.9396], ["O", 0.0574, 0.2386, 0.9059], ["O", 0.4744, 0.3018, 0.9129], ["La", 0.3581, 0.8789, 0.6351], ["O", 0.6089, 0.9843, 0.6534], ["La", 0.4009, 0.295, 0.6264], ["O", 0.8211, 0.445, 0.8371], ["Lu", 0.3106, 0.5179, 0.8136], ["O", 0.1971, 0.5934, 0.7247], ["N", 0.7372, 0.6271, 0.7124], ["Lu", 0.0394, 0.4741, 0.7584], ["La", 0.9572, 0.8169, 0.8673], ["O", 0.7447, 0.287, 0.6729], ["O", 0.2473, 0.3576, 0.9622], ["O", 0.4259, 0.3837, 0.7245], ["La", 0.0683, 0.5167, 0.8627], ["O", 0.1255, 0.0315, 0.8374], ["N", 0.1569, 0.8454, 0.6598], ["La", 0.5991, 0.3981, 0.6901], ["O", 0.7888, 0.6397, 0.9628], ["O", 0.4503, 0.5742, 0.9193], ["La", 0.9915, 0.9978, 0.7997], ["O", 0.1784, 0.054, 0.7713], ["Lu", 0.5694, 0.0681, 0.6921], ["La", 0.2955, 0.9019, 0.8845], ["O", 0.8667, 0.38, 0.897], ["N", 0.4296, 0.4303, 0.6631], ["O", 0.3361, 0.6644, 0.9626], ["N", 0.1094, 0.9417, 0.8995], ["O", 0.5077, 0.5095, 0.6067], ["N", 0.9993, 0.666, 0.5981], ["La", 0.291, 0.472, 0.6962], ["O", 0.4976, 0.9884, 0.9631], ["O", 0.2865, 0.6423, 0.6652], ["N", 0.5885, 0.1327, 0.8387]]}, "definitions": "The barrier for holes is the channel's valence edge less the insulator's, and that for electrons is the insulator's conduction edge less the channel's. By our own rule, the glass's valence edge passes over one filled level for every 20 anions, which in oxides usually puts it 0.2 to 0.7 eV under the highest, and with nitrogen can put it further. Its conduction edge passes over up to as many empty levels that are spread over fewer than ten atoms.", "run_times": ["r²SCAN and HSE06 on the channel's crystal (4 atoms): 11 s on 16 vCPUs (Intel Xeon).", "melt, quench and vibrations of the glass with PET-MAD, 6 runs (95 atoms): 1,279 to 1,989 s each on 4 vCPUs (AMD EPYC).", "r²SCAN relaxation of the glass in the DFT code, 6 runs (95 atoms): 435 to 1,860 s each on 16 vCPUs (Intel Xeon).", "levels of the glass in the DFT code, once with HSE06 and twice with dielectric-dependent PBE0, 6 runs (95 atoms): 845 to 1,136 s each on 16 vCPUs (Intel Xeon).", "melt and quench of the insulator on the channel with PET-MAD, 10 runs (278 atoms): 510 to 1,710 s each on 16 vCPUs (AMD EPYC, Intel Xeon).", "r²SCAN relaxation of the stack in the DFT code, 10 runs (368 atoms): 792 to 2,317 s each on 16 vCPUs (Intel Xeon)."]}